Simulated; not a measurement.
{"formula": "Sr2Au7Ga12", "space_group": "P-3", "property": "plasma frequency and Fermi velocity", "method": {"name": "r²SCAN", "program": "The DFT code and BoltzTraP2 26.3.1", "known_error": "In our tests on 28 metals, its plasma frequencies missed the measured ones by 13% in the median and were mostly too high, most of all in the magnets Fe and FeSn, at 1.7 and 2.6 times the measured."}, "notes": ["BoltzTraP2 interpolated the bands from 1786 irreducible k-points. The sums over the Fermi surface are at 300 K, without spin–orbit coupling. The plasma frequency is Drude's, unscreened. All electrons are taken to have one mean free path λ, which isn't calculated. Correlations that make electrons heavier are left out."], "structure": {"cell": {"a": 10.496, "c": 4.304}, "sites": [["Sr", "2d", "1/3", "2/3", 0.2388], ["Au", "1a", 0, 0, 0], ["Au", "6g", 0.106, 0.4055, 0.7244], ["Ga", "6g", 0.0617, 0.6279, 0.7637], ["Ga", "6g", 0.1264, 0.8626, 0.2386]], "relaxed_in": "r²SCAN", "starting_structure": "a calculated one from the Alexandria database"}, "values": {"plasma_frequency_eV": 4.28, "rms_fermi_velocity_1e5_m_per_s": 6.33, "resistivity_times_mean_free_path_1e-16_ohm_m2": 18.1, "lowest_plasma_frequency_eV": 4.0, "highest_plasma_frequency_eV": 4.79, "resistivity_times_mean_free_path_along_best_axis_1e-16_ohm_m2": 14.9, "resistivity_times_mean_free_path_along_worst_axis_1e-16_ohm_m2": 20.2}, "ground_state": {"method": "r²SCAN", "program": "dft", "energy_above_hull_meV_per_atom": 45, "magnetic_order": "none"}, "notes_on_the_results": {"notes": ["The plasma frequency is 4.00 eV in the ab plane and 4.79 along c, with a root mean square of 4.28. On their own k-mesh, these sums have 0.34 states per eV and atom at the Fermi level.", "The resistivity times λ is 20.2 × 10⁻¹⁶ Ω m² in the ab plane and 14.9 along c, with a harmonic mean of 18.1."]}, "run_times": {"this_property": ["r²SCAN single point with band energies, 12 runs (21 atoms, 144 k-points): from 25 s (bands at 38 k-points) to 2.0 min (bands at 595 k-points) on 16 vCPUs, summing to 15 min.", "BoltzTraP2, band interpolation and Boltzmann transport, 5 runs (21 atoms, 10 bands): from 4 s (38 irreducible k-points) to 18 s (1,786 irreducible k-points) on 4 vCPUs (AMD EPYC), summing to 42 s.", "Together these used 4.1 vCPU-hours."]}}